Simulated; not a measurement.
{"formula": "V3WIr4", "space_group": "Pmmm", "property": "Mössbauer parameters", "of": {"nucleus": "193Ir"}, "method": {"name": "r²SCAN", "program": "dft", "known_error": "These runs use the DFT code's usual PAW data, as the ground state did."}, "notes": ["The hyperfine field rests on the calculated magnetic order, leaves out its orbital and dipolar parts, which can be as large, and isn't given as a value. It has hardly been tested at this nucleus, and may be several times off.", "Spin–orbit coupling is left out, which can move the gradients at and beside W and Ir. In our tests it moved some heavy elements' by next to nothing, and Bi's in Bi₂Se₃ by over half.", "The gradients are those of the magnetic state, whose order, uneven filling of the orbitals or slight distortion can give a site a gradient or an asymmetry that the structure's symmetry forbids.", "Where the asymmetry is near 1, the signs and Vzz's axis say little."], "caution": "The crystal's structure or ground state is in some doubt; see the notes after the results.", "values": {"sites": {"Ir1": {"isomer_shift_mm_per_s": 1.22, "quadrupole_splitting_mm_per_s": 1.79, "Vzz_1e21_V_per_m2": 11.6, "asymmetry": 0.11, "Vzz_axis": "along a", "contact_hyperfine_field_T": null}, "Ir2": {"isomer_shift_mm_per_s": 1.19, "quadrupole_splitting_mm_per_s": -0.66, "Vzz_1e21_V_per_m2": -3.88, "asymmetry": 0.81, "Vzz_axis": "along b", "contact_hyperfine_field_T": null}, "Ir3": {"isomer_shift_mm_per_s": 1.21, "quadrupole_splitting_mm_per_s": 1.2, "Vzz_1e21_V_per_m2": 7.72, "asymmetry": 0.25, "Vzz_axis": "along a", "contact_hyperfine_field_T": null}}, "mean_isomer_shift_mm_per_s": 1.21}, "structure": {"cell": {"a": 3.73, "b": 3.886, "c": 7.732}, "sites": [["V", "1a", 0, 0, 0], ["V", "2r", 0, 0.5, 0.2489], ["W", "1c", 0, 0, 0.5], ["Ir", "1f", 0.5, 0.5, 0], ["Ir", "1h", 0.5, 0.5, 0.5], ["Ir", "2s", 0.5, 0, 0.2477]], "relaxed_in": "r²SCAN", "starting_structure": "a calculated one from the Alexandria database"}, "ground_state": {"method": "r²SCAN", "program": "dft", "energy_above_hull_meV_per_atom": 50, "magnetic_order": "antiferromagnetic"}, "notes_on_the_results": {"notes": ["The parameters are for atoms at rest. Velocities are for the γ ray of 73 keV. The splitting has the sign of eQVzz, for the ground level's tabulated quadrupole moment Q of +751 mb (Stone, IAEA, INDC(NDS)-0833, 2021). A site's number counts its element's sites in the structure's order.", "At Ir1 the calculation gives a contact hyperfine field of size 6.4 T.", "At Ir2 the calculation gives a contact hyperfine field of zero.", "At Ir3 the calculation gives a contact hyperfine field of size 2.5 T.", "By Löwdin's projections in the DFT code, Ir1's d orbitals hold 7.94 electrons, and dxy + dx²−y² − (dxz + dyz)/2 − dz² is −0.02, with z along the axis of Vzz; Ir2's d orbitals hold 7.91 electrons, and dxy + dx²−y² − (dxz + dyz)/2 − dz² is +0.03, with z along the axis of Vzz; Ir3's d orbitals hold 7.92 electrons, and dxy + dx²−y² − (dxz + dyz)/2 − dz² is −0.01, with z along the axis of Vzz. These counts move charge from anions to cations, so they compare only between sites with like neighbours, and to about 0.03 electron. A positive imbalance makes Vzz more positive, but uneven p orbitals, which aren't counted, often outweigh it.", "The isomer shift is against Ir metal, from the density at the nucleus by a straight line that is fitted to the measured shifts of 7 sites. So few sites make the known error itself unsure, and five of them are complex ions, which we calculated in salts of our own choice.", "The remaining notes are on the crystal's structure and ground state.", "DFT often gives a metal weak moments that the real one lacks, so this one's may not be real."]}, "run_times": {"this_property": ["r²SCAN single point with electric field gradients (16 atoms, 858 k-points, spin-polarised): 3.4 min on 16 vCPUs (Intel Xeon).", "r²SCAN single point with electric field gradients on a coarser k-mesh as a check (16 atoms, 392 k-points, spin-polarised): 2.1 min on 16 vCPUs (Intel Xeon).", "r²SCAN single point (16 atoms, 400 k-points, spin-polarised): 77 s on 16 vCPUs (Intel Xeon).", "Together these used 1.8 vCPU-hours."]}}